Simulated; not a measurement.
{"formula": "Ag2GeSe2S", "space_group": "Cmc2_1", "property": "vacancy", "of": {"defect": "Se vacancy", "charge": 0}, "method": {"name": "r²SCAN+rVV10 supercell, relaxed in a fixed cell", "program": "dft", "known_error": "In 25 pure metals the vacancy's energy was 0.3 eV from the measured one on average and up to 1.1 eV off, and five vacancies other than O's in compounds with a gap were 0.2 to 1.1 eV too low; no alloy or metallic compound was checked, and of magnetic compounds only two oxides, whose O vacancies were 0.3 and 0.9 eV too high."}, "notes": ["Only the neutral defect was calculated, though in a crystal with a gap a charged one may cost less.", "The remaining notes are on the crystal's structure and ground state.", "r²SCAN+rVV10 puts Cu's and Ag's filled d levels too high, so such a compound's gap is typically 0.6 to 1.1 eV too narrow, and can close."], "structure": {"cell": {"a": 12.096, "b": 7.22, "c": 6.564}, "sites": [["Ag", "8b", 0.1376, 0.1498, 0], ["Ge", "4a", 0, 0.3439, 0.475], ["Se", "8b", 0.1633, 0.1955, 0.3924], ["S", "4a", 0, 0.3657, 0.8344]], "relaxed_in": "r²SCAN+rVV10", "starting_structure": "a calculated one from the Alexandria database"}, "values": {"formation_energy_with_its_atom_put_in_its_element_eV": null, "element_as": null, "change_of_net_moment_muB": null}, "ground_state": {"method": "r²SCAN+rVV10", "program": "dft", "energy_above_hull_meV_per_atom": 31, "magnetic_order": "none"}, "notes_on_the_results": {"notes": ["Its energy isn't settled. Of the 47 atoms over 5.2 Å away, it moves 1 by more than the 0.5 Å that is allowed. The largest such move is Ag's 0.67 Å, so the supercell may be too small for it, or the crystal unstable. In a supercell of 72 atoms that repeats every 12.1 Å, the calculation gave 0.99 eV for the vacancy, against trigonal Se (space group P3_121). A lone vacancy's energy in this crystal may be very different, so nothing here counts as a value. A learned potential (PET-OMat) gave DFT its first guess."]}, "run_times": {"this_property": ["The learned potential PET-OMat, relaxations of a supercell with a vacancy (71 atoms, 1 defect position): 2.3 min on 16 vCPUs (AMD EPYC).", "r²SCAN+rVV10 relaxation in a fixed cell, 4 runs (8 k-points): from 1.9 min (71 atoms, 9 steps) to 3.0 min (71 atoms, 12 steps) on 16 vCPUs (AMD EPYC), summing to 10 min.", "r²SCAN+rVV10 single point, 10 runs: from 30 s (71 atoms, 8 k-points) to 2.8 min (71 atoms, 8 k-points, spin-polarised) on 16 vCPUs (AMD EPYC), summing to 16 min.", "r²SCAN+rVV10 single point, 2 runs (12 atoms): 14 s (48 k-points) and 31 s (162 k-points) on 4 vCPUs (AMD EPYC).", "Together these used 7.6 vCPU-hours.", "Its runs, timed or not, include those on the perfect crystal, but not any shared ones behind its element's energy."]}}